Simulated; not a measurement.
{"formula": "C3H7NO", "space_group": "P-1", "property": "Bader charges", "method": {"name": "r²SCAN+rVV10, with Bader's analysis of the density", "program": "our DFT code", "known_error": "In our tests on over 100 crystals, our DFT code's and VASP's mean charges of an element differed by 0.01 e in the median, and by about 0.3 e at most, in perchlorates, where our DFT code's match a calculation with all the electrons."}, "notes": ["Sites are numbered by element in the order of the structure's list, and are given only where an element's atoms differ by 0.05 e or more.", "A Bader charge is not an oxidation state: in a salt it's usually smaller, and in an alloy it also counts how the atoms share the space.", "Our own script averages the atoms' charges, and gives any maximum of the density on a bond between two like atoms of a non-metal or metalloid to those atoms.", "The remaining notes are on the crystal's structure and ground state.", "In a crystal of molecules, the gap in r²SCAN+rVV10 was typically 35 to 45% narrower than by G₀W₀ in our tests."], "values": {"mean_charges_e": {"C": 0.71, "H": 0.06, "O": -1.26, "N": -1.3}, "charges_of_unlike_sites_e": {"C1": 1.48, "C2": 0.32, "C3": 0.34, "C4": 0.31, "C5": 1.5, "C6": 0.33, "H1": 0.09, "H2": 0.02, "H3": 0.05, "H4": 0.05, "H5": 0.06, "H6": 0.05, "H7": 0.08, "H8": 0.04, "H9": 0.05, "H10": 0.03, "H11": 0.06, "H12": 0.1, "H13": 0.08, "H14": 0.06}, "mean_basin_volumes_Å3": {"C": 8.2, "H": 6.0, "O": 17.5, "N": 10.8}}, "structure": {"cell": {"a": 5.857, "b": 6.726, "c": 10.213, "alpha": 76.77, "beta": 87.73, "gamma": 75.94}, "sites": [["C", "2i", 0.1245, 0.2665, 0.3593], ["C", "2i", 0.1504, 0.1656, 0.6045], ["C", "2i", 0.2352, 0.6823, 0.5127], ["C", "2i", 0.2927, 0.8323, 0.9189], ["C", "2i", 0.3173, 0.3273, 0.9785], ["C", "2i", 0.3544, 0.7808, 0.1637], ["H", "2i", -0.001, 0.3368, 0.2741], ["H", "2i", 0.0742, 0.0433, 0.6663], ["H", "2i", 0.1419, 0.2869, 0.6613], ["H", "2i", 0.1466, 0.7552, 0.9367], ["H", "2i", 0.2003, 0.7141, 0.18], ["H", "2i", 0.2225, 1.0025, 0.9026], ["H", "2i", 0.2708, 0.3419, 0.0821], ["H", "2i", 0.284, 0.5545, 0.4596], ["H", "2i", 0.3061, 0.8139, 0.4591], ["H", "2i", 0.3014, 0.947, 0.168], ["H", "2i", 0.3131, 0.6294, 0.6136], ["H", "2i", 0.3327, 0.0965, 0.5843], ["H", "2i", 0.3879, 0.7968, 0.8298], ["H", "2i", 0.4874, 0.6987, 0.2415], ["O", "2i", 0.1695, 0.3844, 0.8862], ["O", "2i", 0.3384, 0.2118, 0.3432], ["N", "2i", 0.0183, 0.2514, 0.479], ["N", "2i", 0.4528, 0.7573, 0.0342]], "relaxed_in": "r²SCAN+rVV10", "starting_structure": "a measured one from the Crystallography Open Database"}, "ground_state": {"method": "r²SCAN+rVV10", "program": "our DFT code", "energy_above_hull_meV_per_atom": 136, "magnetic_order": "none"}, "notes_on_the_results": {"notes": ["The remaining notes are on the crystal's structure and ground state.", "Its volume ends 7% smaller than in the measured structure from which it began. The calculation leaves out thermal and zero-point expansion."]}, "run_times": {"this_property": ["Our DFT code, r²SCAN+rVV10 single point with Bader charges (48 atoms, 120 k-points): 31 s on 16 vCPUs (AMD EPYC)."]}}